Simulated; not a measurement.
{"formula": "CsCoCl3·2H2O", "space_group": "Pcca", "property": "relaxed structure and formation energy", "method": {"name": "r²SCAN+U (U = 2.3 eV on Co)", "program": "dft", "known_error": "On oxides and halides with a U in our tests, it missed measured formation enthalpies by 0.03 eV per atom and volumes by 1% on average. Its competing phases and elements may have used one too. Put on one zero, their energies agreed within 0.13 meV per atom in nine of ten, but about one magnetic run in fifty ended in another state."}, "notes": ["A learned potential took the relaxation's first steps, and DFT finished it. No distortion of lower symmetry was looked for, except any that an order of spins or orbitals brings, so the crystal may be unstable against one.", "The hull is built from a list of measured and predicted phases of these elements, in the same method. Most of those were relaxed by a learned potential and then loosely by DFT, which in a few left the potential's cell as it was.", "The energies of the metals with a U, and of O₂, F₂ and Cl₂, each have a shift that is fitted to measured formation enthalpies.", "The formation energy leaves out zero-point energy, which matters with so much hydrogen.", "A label such as H1 counts that element's sites, in the structure's order.", "The formation energy is relative to bcc Cs, Co's fitted energy, O₂'s fitted energy, H₂ molecules and Cl₂'s fitted energy.", "Our list of phases has no other structure of this formula, so none was compared.", "In our tests on five chlorides and bromides, the gap in r²SCAN with a U was up to 1.5 eV too narrow.", "r²SCAN+U can choose the wrong magnetic order, or give one to a crystal that really has none."], "caution": "Some of these results are doubtful; see the notes after them.", "structure": {"cell": {"a": 8.841, "b": 7.208, "c": 11.461}, "sites": [["Cs", "4d", 0.25, 0, 0.1476], ["Co", "4c", 0, 0.4779, 0.25], ["O", "8f", 0.0653, 0.3097, 0.8652], ["H", "8f", 0.0201, 0.3162, 0.9429], ["H", "8f", 0.1748, 0.3025, 0.8777], ["Cl", "4e", 0.25, 0.5, 0.1521], ["Cl", "8f", 0.0868, 0.241, 0.389]], "relaxed_in": "r²SCAN+U (U = 2.3 eV on Co)", "before_relaxation": {"source": "a calculated one from the Materials Cloud three-dimensional crystals database, as copied in the data set Massive Atomic Diversity", "space_group": "Pcca", "cell": {"a": 8.635, "b": 7.087, "c": 11.252}, "sites": [["Cs", "4d", 0.25, 0, 0.1525], ["Co", "4c", 0, 0.4824, 0.25], ["O", "8f", 0.0675, 0.3091, 0.8661], ["H", "8f", 0.0183, 0.3127, 0.9462], ["H", "8f", 0.1817, 0.3043, 0.8797], ["Cl", "4e", 0.25, 0.5, 0.1573], ["Cl", "8f", 0.0844, 0.245, 0.3898]]}}, "values": {"formation_energy_eV_per_atom": -1.334, "energy_above_hull_meV_per_atom": 0, "band_gap_eV": 3.58, "gap_is_direct": false, "least_direct_gap_eV": 3.59, "density_g_per_cm3": 3.04, "volume_Å3_per_atom": 16.6, "magnetic_order": "antiferromagnetic", "kind_of_order_is_decided_in_this_method": true, "net_moment_μB_per_formula_unit": 0.0, "dimensions_of_bonding": 3, "is_polar": false, "nearest_neighbours_Å": {"O–H": 0.98, "Co–O": 2.1, "H–Cl": 2.16, "Co–Cl": 2.46, "Cs–Cl": 3.47}, "neighbours": {"Cs": "8 Cl at 3.47 to 3.73 Å and 4 O (2 at 3.57 and 2 at 3.72 Å) [2 more O at 4.26 Å]", "Co": "2 O at 2.10 Å (87° apart) and 4 Cl (2 at 2.46 and 2 at 2.48 Å) [CoO₂Cl₄ octahedron, angles 85 to 93°]", "O": "2 H at 0.98 Å (106° apart), 1 Co at 2.10 Å and 2 Cs at 3.57 and 3.72 Å", "H1 and H2": "1 O at 0.98 Å, facing 1 Cl at 2.16 to 2.21 Å (O–H···Cl 163 to 170°)", "Cl1": "2 Co at 2.48 Å (126° apart) and 2 Cs at 3.60 Å", "Cl2": "2 H at 2.16 and 2.21 Å (bonded to other atoms), 1 Co at 2.46 Å and 3 Cs (1 at 3.47, 1 at 3.57 and 1 at 3.73 Å)"}, "lowest_mixture_of_other_formulas": [{"formula": "CoCl2·6H2O", "space_group": "C2/m", "share_of_atoms": 0.636, "formation_energy_eV_per_atom": -1.106, "structure_is_from": "the Materials Project"}, {"formula": "Cs2CoCl4", "space_group": "Pnma", "share_of_atoms": 0.212, "formation_energy_eV_per_atom": -1.82, "structure_is_from": "the Materials Project"}, {"formula": "CsCoCl3", "space_group": "P6_3/mmc", "share_of_atoms": 0.151, "formation_energy_eV_per_atom": -1.607, "structure_is_from": "the Materials Project"}], "energy_above_that_mixture_meV_per_atom": -1}, "notes_on_the_results": {"notes": ["Through its 2 O and 4 Cl, Co shares corners with 2 Co (Co–Cl–Co 126°). That count leaves out Cs.", "Occupations of the d shells' natural orbitals, out of 1 for each spin, with U = 2.3 eV on Co: Co, majority 1.00 × 5 and minority 1.00, 0.99, 0.12, 0.11, 0.03.", "The electrons with a U may settle in several states, and this is the lowest that a search found in this cell.", "The band gap is indirect, from the zone-boundary point k = (0, 0.5, 0) to Γ. The least direct gap lies at the zone-boundary point k = (0, 0.5, 0). Here k is in the reciprocal axes of the conventional cell."]}, "run_times": {"relaxation_and_ground_state": ["The learned potential PET-OMat, first guess at the structure, which DFT may not use (44 atoms): 13 s on 4 vCPUs (AMD EPYC).", "r²SCAN+U single point, 25 runs (spin-polarised): from 14 s (44 atoms, 18 k-points, light settings) to 98 s (44 atoms, 72 k-points) on 16 vCPUs (AMD EPYC), summing to 11 min.", "r²SCAN+U single point, 3 runs (44 atoms, light settings): from 25 s (18 k-points) to 32 s (8 k-points, spin-polarised) on 4 vCPUs (AMD EPYC), summing to 89 s.", "r²SCAN+U search for the lowest filling of the orbitals, 2 runs (44 atoms, 4 k-points, spin-polarised, light settings): 58 s to 10 min each on 4 vCPUs (AMD EPYC).", "r²SCAN+U relaxation (44 atoms, 18 k-points, spin-polarised, 7 steps): 39 s on 16 vCPUs (AMD EPYC).", "r²SCAN+U single point with band energies, 2 runs (44 atoms, 72 k-points, spin-polarised): 94 s (bands at 17 k-points) and 2.0 min (bands at 44 k-points) on 16 vCPUs (AMD EPYC).", "Together these used 4.8 vCPU-hours."]}}